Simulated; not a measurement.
{"formula": "MnRh4Ga3", "space_group": "Pmmm", "property": "magnetocrystalline anisotropy and orbital moments", "method": {"name": "r²SCAN with spin–orbit coupling, in the projected form, by second variation, summed by tetrahedra", "program": "dft", "known_error": "On 20 ferromagnetic metals in our tests, given their measured structures and orders, it had the measured easy direction for 16 and the anisotropy constant within a factor of two for 10, but another order can reverse its sign. r²SCAN has no unique form for spins that can tilt. On 60 random magnets with small cells, in the DFT code but with smearing, older PAW data and coarser k-meshes, the spin–orbit part in its multicollinear form, which we trust less, differed from the projected form's by a median of 21%, and had the other sign for 6. In the projected form, second variation came within 10% of self-consistent runs for 56 of the 58 of those that had both."}, "notes": ["The anisotropy field is 2K/M, the magnetic hardness is √(K/μ₀M²), and the bound on the energy product is for a coercivity as large as that field.", "The anisotropy is for 0 K, and includes the dipolar energy. We haven't tested the orbital moments against measurements.", "An element's sites are numbered as they come in the structure.", "The remaining notes are on the crystal's structure and ground state.", "r²SCAN can give a metal moments that are too large, or that the real one lacks, and can choose the wrong order."], "values": {"anisotropy_constant_MJ_per_m3": 0.065, "anisotropy_energy_meV_per_magnetic_atom": 0.044, "easy_axis": "a", "hard_axis": "b", "direction_is_clear_of_the_k_point_error": true, "anisotropy_field_T": 0.32, "magnetic_hardness_parameter": 0.57, "bound_on_the_energy_product_kJ_per_m3": 51, "spin_magnetisation_T": 0.5, "orbital_moments_μB": {"spins along a": {"Mn": 0.019, "Rh1": 0.005, "Rh3": 0.003}, "spins along c": {"Mn": 0.017, "Rh1": 0.006, "Rh3": 0.003}}}, "structure": {"cell": {"a": 3.019, "b": 4.255, "c": 8.489}, "sites": [["Mn", "1a", 0, 0, 0], ["Rh", "1f", 0.5, 0.5, 0], ["Rh", "1h", 0.5, 0.5, 0.5], ["Rh", "2s", 0.5, 0, 0.2579], ["Ga", "1c", 0, 0, 0.5], ["Ga", "2r", 0, 0.5, 0.2442]], "relaxed_in": "r²SCAN", "starting_structure": "a calculated one from the Alexandria database"}, "ground_state": {"method": "r²SCAN", "program": "dft", "energy_above_hull_meV_per_atom": 21, "magnetic_order": "ferromagnetic"}, "notes_on_the_results": {"notes": ["Spin–orbit coupling is added to the collinear state by second variation. In r²SCAN the spin moments within atomic spheres are Mn 3.98, Rh1 0.35, Rh2 0.05, Rh3 0.19 μB. The magnetic atoms are taken to be those of Mn.", "The easiest direction is a. Spins along c cost 0.044 meV per magnetic atom more, and along b, the hardest, 0.124. The barrier between the first two is K = 0.065 MJ/m³, to within about 0.020 from the k-points and how they are summed.", "In meV per magnetic atom, the energy along c less that along a is made of −0.096 from spin–orbit coupling in second variation with smearing, +0.006 from removing the smearing and +0.134 from the dipolar fields between the atoms (without a sample's shape). Half the change in each element's spin–orbit energy is Mn −0.019, Rh −0.065, Ga −0.005. That splits what two elements cause together equally between them, and would add up to the first part if second order were exact.", "Orbital moments are means over a site's atoms, projected on orthogonalised (Löwdin) atomic orbitals, in second variation, and positive where parallel to the atom's spin.", "The dipolar part is summed over the spin density of the run without spin–orbit coupling. It leaves out each atom's field on itself, taking an atom to be all the points that lie nearest to it. With touching spheres as the atoms, it would be +0.133 meV per magnetic atom, in place of +0.134.", "In its projected form, r²SCAN sees the spin density only along the direction that is being tested, so a tilt of the spins away from that direction has no exchange field.", "The finest k-mesh has 13,230 points. The directions' energies are summed on it by tetrahedra, which have no smearing but converge more slowly with the k-mesh. The density, the spin and orbital moments and the elements' shares have a Gaussian smearing of 0.1 eV. The PAW data and the cutoff, of 528 eV, are the defaults of the DFT code.", "The remaining notes are on the crystal's structure and ground state.", "The crystal lies 21 meV per atom above another structure of this formula, one built by analogy with a form of DyRh₄Ga₃, in space group R-3m."]}, "run_times": {"this_property": ["r²SCAN single point (8 atoms, 490 k-points, spin-polarised): 20 s on 4 vCPUs (Intel Xeon).", "NumPy and SciPy, dipolar sum over the spin density: 2 s on 4 vCPUs (Intel Xeon).", "r²SCAN single point with force-theorem magnetic anisotropy, continued from the converged state, 2 runs (8 atoms, 490 k-points, spin-polarised): 4.5 min (3,920-point k-mesh for the non-self-consistent bands) and 10 min (13,230-point k-mesh for the non-self-consistent bands) on 4 vCPUs (Intel Xeon).", "Together these used 60 vCPU-minutes."]}}